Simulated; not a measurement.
{"formula": "HgSO4", "space_group": "Pmn2_1", "property": "relaxed structure and ground state", "method": {"name": "r²SCAN", "program": "ABINIT 10.8.3", "in_general": "The crystal is relaxed with density functional theory in ABINIT, a plane-wave PAW code, using r²SCAN, a meta-GGA functional, with spin. DFT starts from a learned potential's guess (PET-MAD or PET-OMat) where that lies near the starting structure, and from the starting structure too where the guess goes far. A few collinear magnetic orders are tried wherever a moment survives, and the relaxation keeps the starting symmetry unless such an order lowers it. All this is at 0 K, for perfectly ordered crystals, without zero-point energy, spin–orbit coupling, a Hubbard U or long-range dispersion forces. ABINIT's PAW files are the JTH set, which was made with PBE.", "caveats": ["With this program's PAW files, the formation energies of some oxides, nitrides and fluorides lay 0.04 to 0.07 eV per atom from another program's in tests."]}, "values": {"volume_Å3_per_atom": 12.85, "density_g_per_cm3": 6.39, "formation_energy_eV_per_atom": -1.104, "band_gap_eV": 1.95, "least_direct_gap_eV": 2.4, "magnetic_order": "none"}, "structure": {"cell": {"a": 6.642, "b": 4.792, "c": 4.845}, "sites": [["Hg", "2a", 0, 0.1751, 0], ["S", "2a", 0, 0.6769, 0.4882], ["O", "2a", 0, 0.373, 0.4348], ["O", "2a", 0, 0.7151, 0.7903], ["O", "4b", 0.1771, 0.8135, 0.3557]], "relaxed_in": "r²SCAN", "starting_structure": "a measured one from the Crystallography Open Database", "before_relaxation": {"space_group": "Pmn2_1", "cell": {"a": 6.572, "b": 4.778, "c": 4.812}, "sites": [["Hg", "2a", 0, 0.1724, 0], ["S", "2a", 0, 0.6745, 0.4944], ["O", "2a", 0, 0.3709, 0.432], ["O", "2a", 0, 0.7124, 0.7893], ["O", "4b", 0.1791, 0.8104, 0.3561]]}}, "measured": ["Measured at an unlisted temperature: a = 6.572 Å, b = 4.778 Å and c = 4.812 Å (Zeitschrift für Kristallographie 153, 121, 1980; COD 8103528). The relaxed volume is 2.1% larger. In the measured cell, the relaxed fractional coordinates put every atom within 0.03 Å of its measured place."], "notes_on_the_results": {"notes": ["Relaxed HgSO₄: space group Pmn2_1, 12 atoms in the primitive cell, 12.85 Å³ per atom, 6.39 g/cm³", "Neighbours: Hg has 7 O at 2.26 to 2.78 Å [1 more O at 2.90 Å]. S has 4 O (2 at 1.48 and 2 at 1.49 Å). O1 has 1 S at 1.48 Å and 1 Hg at 2.31 Å (S–O–Hg 124°). O2 has 1 S at 1.48 Å and 2 Hg at 2.43 and 2.78 Å. O3 has 1 S at 1.49 Å and 2 Hg at 2.26 and 2.71 Å.", "Formation energy: −1.104 eV per atom, from solid Hg (space group R-3m), orthorhombic S₈ (space group Fddd) and O₂ molecules.", "Magnetism: no moments survive from a start with parallel spins.", "Band gap (r²SCAN): 1.95 eV, indirect, from the zone-boundary point k = (0.5, 0, 0.5) to Γ. The least direct gap is 2.40 eV, at Γ. Here k is in the reciprocal axes of the conventional cell."]}, "run_times": {"this_calculation": ["ABINIT, r²SCAN single point, 2 runs (12 atoms): 1.9 min (36 k-points, spin-polarised, light settings) and 3.1 min (144 k-points) on 16 vCPUs (AMD EPYC).", "The learned potential PET-OMat, finite-difference Hessian to precondition DFT's relaxation (12 atoms): 10 s on 4 vCPUs (AMD EPYC).", "ABINIT, r²SCAN relaxation (12 atoms, 36 k-points, 3 steps): 3.4 min on 16 vCPUs (AMD EPYC).", "ABINIT, r²SCAN single point with band energies (12 atoms, 72 k-points, bands at 141 k-points): 2.6 min on 16 vCPUs (Intel Xeon).", "Together these used 2.9 vCPU-hours."]}}